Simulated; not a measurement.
{"formula": "InPuOTe2", "space_group": "P4/nmm", "property": "magnetic ground state among collinear orders", "method": {"name": "r²SCAN+rVV10", "program": "dft", "known_error": "On compounds of Ce, Yb and the actinides in our tests, it told rightly whether a magnet has a net moment or is an antiferromagnet in 29 of 41, and gave moments to 30 of 43 that have no magnetic order."}, "notes": ["The moments are spins alone, and a site's is that within a sphere whose radius is about 0.4 of its atom's shortest bond.", "A label such as Te1 counts that element's sites, in the structure's order.", "The values with spin–orbit coupling rest on a further run, with no atom moved and the spins started along c. All the others leave it out. A small change in an actinide's spin doesn't show that the coupling matters little.", "The polarisation is averaged over about 0.1 eV.", "A partly filled 5f shell has several states in r²SCAN, and a calculation can end in one that is up to 0.1 eV per atom above the lowest, with another gap and another ranking of the magnetic orders. In our tests, r²SCAN's volumes for metals with moments on plutonium ran from 6% too small to 10% too large.", "The moments on plutonium are the spins alone, without the orbital moment, which opposes the spin and is usually as large or larger. The real moments on plutonium, and their order, may be quite different, and in many such metals they vanish. With five 5f electrons plutonium's real moment is about 1 μB at most, and with six it is zero, so a larger spin here doesn't mean a larger real moment.", "DFT can miss strong correlation in the 5f bands of plutonium, so the real states at the Fermi level may be quite different.", "r²SCAN+rVV10 can give a metal moments that are too large, or that the real one lacks, and can choose the wrong order."], "caution": "Some of these results are doubtful; see the notes after them.", "structure": {"origin_choice": 2, "cell": {"a": 4.01, "c": 16.236}, "sites": [["In", "2c", 0.25, 0.25, 0.3516], ["Pu", "2c", 0.25, 0.25, 0.9262], ["O", "2a", 0.75, 0.25, 0], ["Te", "2c", 0.25, 0.25, 0.1759], ["Te", "2c", 0.25, 0.25, 0.5966]], "relaxed_in": "r²SCAN+rVV10", "starting_structure": "a calculated one from the Alexandria database"}, "values": {"magnetic_order": "ferromagnetic", "kind_of_order_is_decided_in_this_method": false, "net_moment_μB_per_formula_unit": 4.57, "magnetisation_T": 0.41, "site_moments_μB": {"Pu": 4.15, "O": -0.05, "Te1": -0.08}, "spin_polarisation_at_fermi_level_percent": 90, "with_spin_orbit": {"sizes_of_spin_moments_μB": {"Pu": 3.97}, "net_spin_moment_μB_per_formula_unit": 4.44}, "without_it_on_the_same_k_points": {"sizes_of_spin_moments_μB": {"Pu": 4.16}, "net_spin_moment_μB_per_formula_unit": 4.61}, "list_of_orders_from_another_structure_or_filling": [{"order": "spins opposed in 1/4 of the Pu–Pu pairs at 3.70 Å, half at 4.02 Å and 1/4 at 14.11 Å", "energy_meV_per_magnetic_atom": -154}, {"order": "spins opposed in half of the Pu–Pu pairs at 3.70 Å, half at 4.02 Å and half at 14.11 Å", "energy_meV_per_magnetic_atom": -130}, {"order": "spins opposed in half of the Pu–Pu pairs at 3.70 Å, all at 4.02 Å and half at 14.11 Å", "energy_meV_per_magnetic_atom": -25}, {"order": "spins opposed in none of the Pu–Pu pairs at 3.70 Å, none at 4.02 Å and all at 14.11 Å", "energy_meV_per_magnetic_atom": -0.5}, {"order": "parallel spins", "energy_meV_per_magnetic_atom": 0}, {"order": "spins opposed in all of the Pu–Pu pairs at 3.70 Å, none at 4.02 Å and none at 14.11 Å", "energy_meV_per_magnetic_atom": 37}]}, "ground_state": {"method": "r²SCAN+rVV10", "program": "dft", "energy_above_hull_meV_per_atom": 22}, "notes_on_the_results": {"notes": ["By their coarse meshes of k-points, the list's energies can be several meV off.", "The magnetic order is undecided, since an order that lay near or below parallel spins in rougher runs has no final run on this structure. The values are for the lowest that has one.", "This is the lowest state found from 11 collinear starts. The list's distances and energies, per Pu, are from rougher runs with fewer k-points, on the structure to which parallel spins first relaxed. With the two compared states relaxed and with the full k-points, the best other state lies 10.8 meV per Pu higher. The list leaves out further states, from +38 up.", "Parallel spins gain 167 meV per Pu on leaving the crystal's symmetry, under which the electrons share a degenerate level's orbitals equally. That comes from filling some of those orbitals rather than others, together with the distortion, and mostly from the filling if the atoms hardly move.", "Spin–orbit coupling, which the search of orders leaves out, splits an f shell's levels by itself, so the real crystal may gain nothing by distorting.", "A distortion to a lower symmetry shifts atoms by up to 0.02 Å, which is averaged out in the structure that is given.", "Another order, which lay 25 meV per Pu below parallel spins in the rougher runs, has no final run on this state's structure. So their lead may be smaller.", "The list is from before parallel spins gained 167 meV per Pu, so its differences hold much of that gain, and aren't couplings of the spins."]}}